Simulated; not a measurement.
{"formula": "Hf2ZrIrAg2Al3", "space_group": "Amm2", "property": "relaxed structure and formation energy", "method": {"name": "r²SCAN", "program": "dft", "known_error": "On alloys and other crystals with few anions or none in our tests, it missed measured formation enthalpies by 0.05 eV per atom and volumes by 1.5% on average. Its competing phases and elements may have used any of our builds. Put on one zero, their energies agreed within 0.13 meV per atom in nine of ten, but about one magnetic run in fifty ended in another state."}, "notes": ["A learned potential took the relaxation's first steps, and DFT finished it. No distortion of lower symmetry was looked for, except any that an order of spins or orbitals brings, so the crystal may be unstable against one.", "The values with spin–orbit coupling rest on a further run, with no atom moved. All the others leave it out.", "The hull is built from a list of measured and predicted phases of these elements, in the same method. Most of those were relaxed by a learned potential and then loosely by DFT, which in a few left the potential's cell as it was.", "In our tests the cohesive energies of 22 transition metals missed by 0.4 eV per atom on average, and a compound carries its elements' errors in proportion.", "The states at the Fermi level are averaged over about 0.1 eV.", "A label such as Al1 counts that element's sites, in the structure's order.", "Our list of phases has no other structure of this formula, so none was compared."], "values": {"formation_energy_eV_per_atom": -0.504, "energy_above_hull_meV_per_atom": 71, "cohesive_energy_eV_per_atom": 5.18, "band_gap_eV": 0.0, "states_at_fermi_level_per_eV_per_atom": 0.59, "unenhanced_sommerfeld_coefficient_mJ_per_K2_per_mol_of_atoms": 1.38, "density_g_per_cm3": 9.6, "volume_Å3_per_atom": 18.01, "magnetic_order": "none", "formation_energy_with_spin_orbit_eV_per_atom": -0.506, "band_gap_with_spin_orbit_eV": 0.0, "states_at_fermi_level_with_spin_orbit_per_eV_per_atom": 0.6, "dimensions_of_bonding": 3, "is_polar": true, "nearest_neighbours_Å": {"Ag–Al": 2.6, "Ir–Al": 2.61, "Hf–Ir": 2.7, "Zr–Ir": 2.75}, "neighbours": {"Hf": "1 Ir at 2.70 Å, 4 Ag (2 at 2.90 and 2 at 2.91 Å), 6 Al (2 at 3.15, 2 at 3.16 and 2 at 3.18 Å), 2 Zr at 3.50 and 3.54 Å and 2 Hf at 3.50 Å", "Zr": "1 Ir at 2.75 Å, 4 Ag at 2.94 Å, 6 Al (2 at 3.14 and 4 at 3.16 Å) and 4 Hf (2 at 3.50 and 2 at 3.54 Å)", "Ir": "6 Al (2 at 2.61 and 4 at 2.64 Å), 2 Hf at 2.70 Å and 1 Zr at 2.75 Å", "Ag": "3 Al (2 at 2.60 and 1 at 2.62 Å), 4 Hf (2 at 2.90 and 2 at 2.91 Å) and 2 Zr at 2.94 Å", "Al1": "2 Ir at 2.61 Å, 2 Ag at 2.62 Å, 2 Al at 2.76 Å, 2 Zr at 3.14 Å and 4 Hf at 3.16 Å", "Al2": "2 Ag at 2.60 Å, 2 Ir at 2.64 Å, 2 Al at 2.75 and 2.76 Å, 4 Hf (2 at 3.15 and 2 at 3.18 Å) and 2 Zr at 3.16 Å"}, "shortest_distances_of_other_pairs_Å": {"Ag–Ag": 3.83}, "lowest_mixture_of_other_formulas": [{"formula": "Hf4Al3", "space_group": "P6/mmm", "share_of_atoms": 0.269, "formation_energy_eV_per_atom": -0.446, "structure_is_from": "the Materials Project"}, {"formula": "HfIrAl", "space_group": "Pnma", "share_of_atoms": 0.205, "formation_energy_eV_per_atom": -1.016, "structure_is_from": "OQMD"}, {"formula": "Ag", "share_of_atoms": 0.192}, {"formula": "Zr2AgAl3", "space_group": "P6_3/mmc", "share_of_atoms": 0.179, "formation_energy_eV_per_atom": -0.51, "structure_is_from": "our own calculations"}, {"formula": "Zr6Ir5Al7", "space_group": "P6_3/mcm", "share_of_atoms": 0.154, "formation_energy_eV_per_atom": -1.01, "structure_is_by_analogy": true}], "energy_above_that_mixture_meV_per_atom": 71}, "structure": {"cell": {"a": 4.186, "b": 11.633, "c": 6.656}, "sites": [["Hf", "4d", 0, 0.2027, 0], ["Zr", "2a", 0, 0, 0.3892], ["Ir", "2a", 0, 0, 0.8026], ["Ag", "4e", 0.5, 0.1689, 0.2968], ["Al", "2b", 0.5, 0, 0.0371], ["Al", "4e", 0.5, 0.1182, 0.678]], "relaxed_in": "r²SCAN", "before_relaxation": {"source": "a calculated one from the Open Quantum Materials Database", "space_group": "Amm2", "cell": {"a": 4.188, "b": 11.702, "c": 6.695}, "sites": [["Hf", "4d", 0, 0.2019, 0], ["Zr", "2a", 0, 0, 0.3906], ["Ir", "2a", 0, 0, 0.8047], ["Ag", "4e", 0.5, 0.1692, 0.2972], ["Al", "2b", 0.5, 0, 0.0388], ["Al", "4e", 0.5, 0.1183, 0.6778]]}}, "notes_on_the_results": {"notes": ["The formation energy is relative to hcp Hf, ω-Zr (lower in r²SCAN than its usual form), fcc Ir, fcc Ag and fcc Al.", "No lower state came from starting with parallel spins."]}, "run_times": {"relaxation_and_ground_state": ["The learned potential PET-MAD, first guess at the structure, which DFT may not use (9 atoms): 11 s on 4 vCPUs (Intel Xeon).", "r²SCAN single point, 5 runs (9 atoms): from 14 s (192 k-points, light settings) to 32 s (540 k-points) on 4 vCPUs (AMD EPYC), summing to 1.9 min.", "r²SCAN relaxation (9 atoms, 240 k-points, 5 steps): 11 s on 16 vCPUs (AMD EPYC).", "r²SCAN single point with band energies (9 atoms, 288 k-points, bands at 237 k-points): 15 s on 16 vCPUs (AMD EPYC).", "r²SCAN single point with density of states (9 atoms, 175 k-points, 1,400-point k-mesh for the density of states): 11 s on 16 vCPUs (AMD EPYC).", "r²SCAN+SOC single point with density of states (9 atoms, 175 k-points, 1,400-point k-mesh for the density of states): 47 s on 16 vCPUs (AMD EPYC).", "Together these used 31 vCPU-minutes."]}}